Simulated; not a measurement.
{"formula": "Na5AmO6", "space_group": "C2/m", "property": "spin–orbit splittings at the band edges", "method": {"name": "r²SCAN with spin–orbit coupling", "program": "dft", "known_error": "In our tests on 11 semiconductors with no atom heavier than tellurium, r²SCAN's split-off energies were typically 5% under the measured ones (in Carrier and Wei, arXiv:cond-mat/0403409), while its gaps are usually too narrow, and its spin splittings have had only one test against measurement (Sakano et al., arXiv:1205.3005)."}, "notes": ["The bands, and so the gap, were made self-consistent with spin–orbit coupling, with no atom moved.", "The crystal has an inversion, which with time reversal keeps every level twofold, so no band's spins are split.", "Coordinates of k are in the reciprocal axes of the conventional cell.", "The remaining notes are on the crystal's structure and ground state.", "Nearly all the compounds of Am from which the hull is built are copies of like elements' compounds, so a missing competing phase is likelier than usual.", "In our tests against measurement, r²SCAN bound trivalent americium too weakly, by about 0.8 eV for each Am atom, and tetravalent by 0.4. So it can make americium divalent where it really isn't.", "The gap in r²SCAN is typically 20 to 30% too narrow, by our tests."], "values": {"r²SCAN_gap_without_the_coupling_eV": 1.47, "r²SCAN_gap_with_the_coupling_eV": 1.43, "valence_top_at": "Γ", "conduction_bottom_at": "zone-boundary point k = (0, 0, 0.5)", "valence_spin_splitting_meV": 0, "valence_spin_splitting_coefficient_α_eV_Å": 0, "conduction_spin_splitting_meV": 0, "conduction_spin_splitting_coefficient_α_eV_Å": 0}, "structure": {"cell": {"a": 5.751, "b": 9.891, "c": 5.678, "beta": 110.51}, "sites": [["Na", "2a", 0, 0, 0], ["Na", "4g", 0, 0.326, 0], ["Na", "4h", 0, 0.1671, 0.5], ["Am", "2d", 0, 0.5, 0.5], ["O", "4i", 0.2913, 0, 0.709], ["O", "8j", 0.2171, 0.3563, 0.7228]], "relaxed_in": "r²SCAN", "starting_structure": "a guess, made by putting other elements into another crystal's structure, with its cell estimated from like compounds, by learned potentials and a fit to DFT's volumes"}, "ground_state": {"method": "r²SCAN", "program": "dft", "energy_above_hull_meV_per_atom": 3, "magnetic_order": "none"}, "notes_on_the_results": {"notes": ["Without the coupling, the conduction edge at the zone-boundary point k = (0, 0, 0.5) has three levels within 200 meV. With it, the second pair of levels there lies 289 meV higher than the first, and the third 339 meV higher. The closest fit to one threefold level has a split-off energy of 251 meV. That doesn't count as a value, since they may be unrelated f levels of Am.", "Without the coupling, the valence edge isn't a threefold level that lies clear of the other bands, so it gets no split-off energy."]}, "run_times": {"this_property": ["r²SCAN+SOC single point with band energies (12 atoms, 4×4×4 k-mesh, with a search for the band edges over many further k-points): 31 s on 16 vCPUs (AMD EPYC)."]}}